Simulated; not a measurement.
{"formula": "Sc2TiRu3", "space_group": "P4/mmm", "property": "electric field gradients and quadrupole couplings", "method": {"name": "r²SCAN", "program": "dft", "known_error": "In our tests on 74 crystals, 83 quadrupole couplings of various elements lay typically 10% from the measured ones, and within 25% four times in five, though small ones can be far off."}, "notes": ["The gradients are for atoms at rest. Vzz is the tensor's principal value of largest size. A coupling is the size of eQVzz/h, for the isotope's tabulated quadrupole moment Q (Stone, IAEA, INDC(NDS)-0833, 2021). A site's number counts its element's sites in the structure's order."], "caution": "Some of these results are doubtful; see the notes after them.", "structure": {"cell": {"a": 3.136, "c": 9.522}, "sites": [["Sc", "2g", 0, 0, 0.3314], ["Ti", "1a", 0, 0, 0], ["Ru", "1d", 0.5, 0.5, 0.5], ["Ru", "2h", 0.5, 0.5, 0.1547]], "relaxed_in": "r²SCAN", "starting_structure": "a calculated one from the Alexandria database"}, "values": {"sites": {"Sc": {"Vzz_1e21_V_per_m2": -0.26, "asymmetry": 0.0, "Vzz_axis": "along c", "isotope": "45Sc", "quadrupole_coupling_size_MHz": 1.36, "highest_NQR_line_MHz": 0.292}, "Ti": {"Vzz_1e21_V_per_m2": -0.12, "asymmetry": 0.0, "isotope": "49Ti", "quadrupole_coupling_size_MHz": 0.69, "highest_NQR_line_MHz": 0.148}, "Ru1": {"Vzz_1e21_V_per_m2": null}, "Ru2": {"Vzz_1e21_V_per_m2": null}}}, "ground_state": {"method": "r²SCAN", "program": "dft", "energy_above_hull_meV_per_atom": 4, "magnetic_order": "none"}, "notes_on_the_results": {"notes": ["In 10²¹ V/m², Vzz comes out as +0.84 (asymmetry 0.00) at Ru1 and +0.26 (asymmetry 0.00) at Ru2. That isn't given as a value, since it changes much with the k-points.", "At Sc, a coarser mesh of k-points changes the gradient by 8%.", "At Ti, a coarser mesh of k-points may change the gradient by up to a quarter, or by 0.04 × 10²¹ V/m² where it is small."]}, "run_times": {"this_property": ["r²SCAN single point with electric field gradients (6 atoms, 4,056 k-points): 11 s on 16 vCPUs (AMD EPYC).", "r²SCAN single point with electric field gradients (6 atoms, 1,960 k-points): 20 s on 4 vCPUs (AMD EPYC).", "Together these used 4.3 vCPU-minutes."]}}